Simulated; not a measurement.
{"formula": "YScGaAl", "space_group": "F-43m", "property": "Bader charges", "method": {"name": "r²SCAN, with Bader's analysis of the density", "program": "our DFT code", "known_error": "In our tests on over 100 crystals, our DFT code's and VASP's mean charges of an element differed by 0.01 e in the median, and by about 0.3 e at most, in perchlorates, where our DFT code's match a calculation with all the electrons."}, "notes": ["A Bader charge is not an oxidation state: in a salt it's usually smaller, and in an alloy it also counts how the atoms share the space.", "Our own script averages the atoms' charges, and gives any maximum of the density on a bond between two like atoms of a non-metal or metalloid to those atoms.", "Electrons between the atoms, as in an electride, count as an atom's unless the density has a maximum there."], "structure": {"cell": {"a": 6.954}, "sites": [["Y", "4a", 0, 0, 0], ["Sc", "4b", 0.5, 0.5, 0.5], ["Ga", "4c", 0.25, 0.25, 0.25], ["Al", "4d", 0.75, 0.75, 0.75]], "relaxed_in": "r²SCAN", "starting_structure": "a calculated one from the Alexandria database"}, "values": {"mean_charges_e": {"Y": 1.35, "Sc": 1.34, "Ga": -1.39, "Al": -1.3}, "mean_basin_volumes_Å3": {"Y": 16.8, "Sc": 13.2, "Ga": 26.8, "Al": 27.4}}, "ground_state": {"method": "r²SCAN", "program": "our DFT code", "energy_above_hull_meV_per_atom": 127, "magnetic_order": "none"}, "run_times": {"this_property": ["Our DFT code, r²SCAN single point with Bader charges (4 atoms, 14×14×14 k-mesh): 13 s on 4 vCPUs (Intel Xeon)."]}}